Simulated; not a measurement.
{"formula": "EuHgPb", "space_group": "P6_3mc", "property": "Bader charges", "method": {"name": "r²SCAN, with Bader's analysis of the density", "program": "our DFT code", "known_error": "In our tests on over 100 crystals, our DFT code's and VASP's mean charges of an element differed by 0.01 e in the median, and by about 0.3 e at most, in perchlorates, where our DFT code's match a calculation with all the electrons."}, "notes": ["A Bader charge is not an oxidation state: in a salt it's usually smaller, and in an alloy it also counts how the atoms share the space.", "Our own script averages the atoms' charges, and gives any maximum of the density on a bond between two like atoms of a non-metal or metalloid to those atoms.", "Electrons between the atoms, as in an electride, count as an atom's unless the density has a maximum there.", "The values leave out spin–orbit coupling.", "The remaining notes are on the crystal's structure and ground state.", "r²SCAN puts Eu's filled 4f levels too high, which narrows the gap of a compound of divalent Eu or closes it, and its volume can be 5% too small.", "r²SCAN can choose the wrong magnetic order in a metal."], "caution": "The crystal's structure or ground state is in some doubt; see the notes after the results.", "values": {"mean_charges_e": {"Eu": 1.28, "Hg": -0.74, "Pb": -0.54}, "mean_basin_volumes_Å3": {"Eu": 22.6, "Hg": 31.0, "Pb": 33.9}}, "structure": {"cell": {"a": 5.019, "c": 8.026}, "sites": [["Eu", "2a", 0, 0, 0], ["Hg", "2b", "1/3", "2/3", 0.1895], ["Pb", "2b", "1/3", "2/3", 0.7851]], "relaxed_in": "r²SCAN", "starting_structure": "a calculated one from the Materials Project"}, "ground_state": {"method": "r²SCAN", "program": "our DFT code", "energy_above_hull_meV_per_atom": 0, "magnetic_order": "antiferromagnetic", "kind_of_order_is_decided_in_this_method": false}, "notes_on_the_results": {"notes": ["The remaining notes are on the crystal's structure and ground state.", "Learned potentials relaxed some other structures of this formula and put them higher, and DFT didn't calculate them, so one may still be lower.", "The magnetic order is undecided, since the lowest states are too close to rank with confidence.", "Spin–orbit coupling takes the ground state's density of states at the Fermi level from 0.17 to 0.23 per eV per atom."]}, "run_times": {"this_property": ["Our DFT code, r²SCAN single point with Bader charges (24 atoms, 216 k-points, spin-polarised): 5.5 min on 16 vCPUs (AMD EPYC)."]}}